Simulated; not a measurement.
{"formula": "Tl2MnScO6", "space_group": "P1", "property": "refractive index and optical absorption", "method": {"name": "r²SCAN by independent particles, moved to HSE06's gap, without excitons, local fields, phonons or spin–orbit coupling", "program": "dft", "known_error": "We have no test on magnets, and in our tests on 54 other crystals with direct gaps over 1.2 eV, it missed the refractive index measured below the gap by 3% on average."}, "notes": ["HSE06 can hold up moments and open a false gap in a compound that is really a metal, as many with one d electron or a mixed valence are.", "The onsets share the error of HSE06's gap. In our tests on 44 magnetic insulators of 3d metals, HSE06 missed the measured gap, mostly an edge of absorption, by 0.7 eV on average, and was usually too wide.", "The remaining notes are on the crystal's structure and ground state.", "r²SCAN can choose the wrong magnetic order, or give one to a crystal that really has none."], "caution": "Some of these results are doubtful; see the notes after them.", "values": {"refractive_index_at_long_wavelengths": 2.39, "electronic_permittivity": 5.69, "refractive_index_at_589_nm": 2.43, "refractive_index_at_589_nm_by_polarisation": {"at 67° from b": 2.28, "at 21° from c": 2.44, "at 20° from a": 2.58}, "birefringence_at_long_wavelengths": 0.195, "birefringence_at_589_nm": 0.296, "abbe_number": null, "onset_of_direct_absorption_at_1_per_μm_eV": 1.65, "onset_above_band_gap_eV": 0.03, "onset_of_direct_absorption_at_10_per_μm_eV": 3.48, "direct_absorption_at_589_nm_per_μm": 4.4, "efficiency_of_an_ideal_solar_cell_0.5_μm_thick_by_direct_absorption_percent": 28.8}, "structure": {"cell": {"a": 5.365, "b": 5.503, "c": 5.568, "alpha": 61.94, "beta": 89.96, "gamma": 62.24}, "sites": [["Tl", "1a", 0, 0, 0], ["Tl", "1a", 0.4865, 1.0001, 0.5092], ["Mn", "1a", 0.267, 0.4589, 0.829], ["Sc", "1a", 0.7603, 0.4632, 0.3209], ["O", "1a", 0.0581, 0.3157, 0.1003], ["O", "1a", 0.1404, 0.317, 0.622], ["O", "1a", 0.4008, 0.5574, 0.075], ["O", "1a", 0.5049, 0.5607, 0.5955], ["O", "1a", 0.6484, 0.9385, 0.1277], ["O", "1a", 0.89, 0.9707, 0.6086]], "relaxed_in": "r²SCAN", "starting_structure": "a calculated one from the Alexandria database"}, "ground_state": {"method": "r²SCAN", "program": "dft", "energy_above_hull_meV_per_atom": 105, "magnetic_order": "antiferromagnetic"}, "notes_on_the_results": {"notes": ["Every transition is moved up by 1.36 eV, which makes the least direct gap 1.65 eV, as in HSE06. The band gap in HSE06 is 1.61 eV, and without phonons nothing is absorbed between the two.", "The transition across r²SCAN's least direct gap is weak: its Kane energy 2|p|²/m is 0.05 eV, as a mean over polarisations. The first transition at that point whose mean Kane energy is 1 eV or more lies 1.90 eV higher.", "Some polarisation reaches 1 per μm at 1.65 eV, and at 1.75 eV all of them do, a spread of 0.11 eV. The first polarisation lies at 46° from b and the last at 29° from a, 88° apart.", "Up to 9 eV, the mean ε₂, smoothed by 0.1 eV, has peaks of 1.3 at 1.8 eV and 5.8 at 5.9 eV.", "Light of 589 nm lies above the direct gap, so the index there is the real part of a complex one, which we haven't tested and which can change fast with the wavelength. The mean index doesn't rise from 656 nm to 486, where it is 2.47 and 2.46, so it has no Abbe number.", "Sunlight (AM1.5G) offers 25.1 mA/cm² above the band gap of 1.61 eV, of which a film 500 nm thick on a mirror, with no reflection at its front, absorbs 23.8. With only the radiative loss of a perfect absorber with that gap, a film's efficiency would be 28.8%. That is as uncertain as the absorption near the edge.", "The shift exceeds the gap that it corrects, so the strength of the absorption near the edge is uncertain. Where that absorption is strong, the index is uncertain too, even at long wavelengths. In a magnet one shift for all transitions is crude, and those within an ion's own shell, which colour many such crystals, are missing. If p, d or f levels of Tl form a band edge, spin–orbit coupling mixes them, which can brighten a weak or forbidden transition, though not one that parity forbids, and can shrink the spread between polarisations.", "The remaining notes are on the crystal's structure and ground state.", "Without a U, the gap in r²SCAN of a compound with moments on an open d shell can be several times too narrow."]}, "run_times": {"this_property": ["HSE06 single point with band energies (20 atoms, 32 k-points, bands at 1 k-point, spin-polarised): 31 s on 16 vCPUs (AMD EPYC).", "r²SCAN single point with independent-particle optics (20 atoms, 405 k-points, 164 bands, k·p interpolation between the k-points, spin-polarised): 8.7 min on 16 vCPUs (Intel Xeon).", "r²SCAN single point with independent-particle optics (20 atoms, 405 k-points, 1 k-point for the optics, 44 empty bands, spin-polarised): 5.1 min on 16 vCPUs (Intel Xeon).", "Together these used 3.8 vCPU-hours."]}}